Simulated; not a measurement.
{"formula": "LiLa2Ge4Si2", "space_group": "Cmmm", "property": "electric field gradients and quadrupole couplings", "method": {"name": "r²SCAN", "program": "dft", "known_error": "In our tests on 74 crystals, 83 quadrupole couplings of various elements lay typically 10% from the measured ones, and within 25% four times in five, though small ones can be far off."}, "notes": ["The gradients are for atoms at rest. Vzz is the tensor's principal value of largest size. A coupling is the size of eQVzz/h, for the isotope's tabulated quadrupole moment Q (Stone, IAEA, INDC(NDS)-0833, 2021). A site's number counts its element's sites in the structure's order."], "caution": "Some of these results are doubtful; see the notes after them.", "values": {"sites": {"Li": {"Vzz_1e21_V_per_m2": -0.01}, "La": {"Vzz_1e21_V_per_m2": 3.19, "asymmetry": 0.57, "Vzz_axis": "along c", "isotope": "139La", "quadrupole_coupling_size_MHz": 15.9, "highest_NQR_line_MHz": 3.29}, "Ge1": {"Vzz_1e21_V_per_m2": 11.2, "asymmetry": 0.28, "isotope": "73Ge", "quadrupole_coupling_size_MHz": 52.9, "highest_NQR_line_MHz": 8.76}, "Ge2": {"Vzz_1e21_V_per_m2": 10.5, "asymmetry": 0.65, "isotope": "73Ge", "quadrupole_coupling_size_MHz": 49.8, "highest_NQR_line_MHz": 8.01}, "Si": {"Vzz_1e21_V_per_m2": -2.14, "asymmetry": 0.75}}}, "structure": {"cell": {"a": 4.083, "b": 22.161, "c": 4.263}, "sites": [["Li", "2a", 0, 0, 0], ["La", "4i", 0, 0.1652, 0], ["Ge", "4i", 0, 0.4415, 0], ["Ge", "4j", 0, 0.0587, 0.5], ["Si", "4j", 0, 0.28, 0.5]], "relaxed_in": "r²SCAN", "starting_structure": "a measured one from the Crystallography Open Database"}, "ground_state": {"method": "r²SCAN", "program": "dft", "energy_above_hull_meV_per_atom": 185, "magnetic_order": "none"}, "notes_on_the_results": {"notes": ["At Li, Ge1, Ge2 and Si, a coarser mesh of k-points may change the gradient by up to a quarter, or by 0.04 × 10²¹ V/m² where it is small.", "At Li the asymmetry comes out as 0.86, and 7Li's coupling and highest NQR line as 0.01 and 0.006 MHz. Only Vzz is given as a value, and it shows only that the gradient is near zero, since in a metal so small a one may be mostly the k-mesh's noise.", "Where the asymmetry is near 1, Vzz's sign and axis say little."]}, "run_times": {"this_property": ["r²SCAN single point with electric field gradients, 2 runs (9 atoms): 13 s (1,296 k-points) and 22 s (2,080 k-points) on 16 vCPUs (AMD EPYC)."]}}